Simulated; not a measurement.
{"fragment": "CH2OH", "formula": "CH3O", "face": "Cu(111)", "about": "Part of a network of reactions for the thermal atomic layer deposition of Cu on itself. The slab was cut from the crystal at rev-vdW-DF2's lattice (a = 3.608 Å), and is 6.2 Å thick, with its lowest 50% of atoms held. In rev-vdW-DF2's tests of this slab with Cl, CO and an adatom, a finer k-mesh than the energies' moved an energy of adsorption by up to 0.02 eV (1.4%), a wider cell (where the site was the same) by 0.03 eV (2.2%), and more held layers by 0.04 eV (3.0%), where the percentages are of those energies' mean size.", "method": "Plane-wave PAW DFT. rev-vdW-DF2 made the structures and vibrations, from starts that learned potentials proposed, and r²SCAN+rVV10, optB88-vdW and RPBE are single points on those structures. optB88-vdW is close kin to rev-vdW-DF2, so their agreement shows little, and RPBE has no dispersion, so it binds large fragments too weakly. A star marks what is adsorbed. Each fragment is alone in its cell on a clean face, where a film that grows is crowded and rough. Energies are electronic, with no zero-point energy unless they say so. The slab is Cu64, with its lowest 32 atoms held, in a cell of 0.90 nm² by 22.5 Å, with a dipole correction. Its k-mesh is 2×2 shifted for structures and 4×4 shifted for energies, which are extrapolated from a Gaussian smearing of 0.2 eV. Each energy had a search for lower electronic states. rev-vdW-DF2's also tested for a magnet, and the other methods have spin only where it found one. Free molecules and solids were relaxed in rev-vdW-DF2 too, in cells and meshes of their own, and each method has one cutoff for them and the slab. Atoms count as bonded within 1.22 times the sum of their covalent radii plus 0.1 Å, and hollows of different stacking aren't told apart. Wavenumbers are with the slab held still, so by the reduced mass the stretch of a bond to one of its atoms is too low, by up to about half where that atom is much the lighter.", "search": "The learned potential PET-MAD relaxed 40 starts, which were made by docking it at random sites. It then tried 16 changes to the lowest. Another learned potential relaxed 96 more starts. DFT relaxed 5 of the proposed structures.", "known_errors": ["Against 9 binding energies of H, O and small molecules on Ru, Rh and Ir, derived from measurements, the mean absolute error was 0.33 eV (29% of the mean size) in rev-vdW-DF2, 0.49 (43%) in r²SCAN+rVV10, 0.33 (29%) in optB88-vdW and 0.29 (25%) in RPBE. In rev-vdW-DF2, all of them were too strong. RPBE's error is mostly that of NH₃ and two alkanes, which it binds too weakly or not at all. In rev-vdW-DF2, 7 differences between them of over 0.2 eV (0.61 on average) were 25% off, and 100% had the right sign. So rev-vdW-DF2 missed our pass mark (0.2 eV and 25%, with differences under 50% off and 85% right in sign). Trends between faces are barely tested. No measured case had a halogen, a precursor or a large ligand, or was on Mo or a compound.", "A random 75 early fragments were searched again, about three times as hard and from another seed. In rev-vdW-DF2 that found a state over 0.1 eV lower (3% of a mean formation energy) in 6 of them, by at most 0.8 eV. The larger ones among them had had about 50 to 65 starts on PET-MAD, where later ones have 112."], "formation_energy_eV": {"reaction": "CH4(g) + H2O(g) → CH2OH* + 1.5 H2(g)", "rev-vdW-DF2": 1.86, "r²SCAN+rVV10": 1.76, "optB88-vdW": 1.84, "RPBE": 2.64, "range": "0.88 eV, 43% of their mean size (0.10 eV without RPBE)", "signs": "agree"}, "in_rev-vdW-DF2": {"bonded": "C to 2 Cu; O to 1 Cu", "bonds_to_the_slab_Å": {"C1–Cu(s)": [2.11, 2.28], "O4–Cu(s)": [2.23]}, "own_bonds_Å": {"C1–H2": 1.11, "C1–H3": 1.1, "C1–O4": 1.46, "O4–H5": 0.98}, "bader_charge_e": -0.26, "bader_charges_e": {"C1": 0.14, "H2": 0.04, "H3": 0.04, "O4": -1.03, "H5": 0.55}, "work_function_eV": {"clean": 5.02, "with_it": 4.57}, "d_band_centre_of_the_bonded_atoms_when_clean_eV": -2.44, "largest_move_of_a_slab_atom_Å": 0.11, "wavenumbers_cm-1": "78 112 152 198 349 423 457 856 1058 1127 1292 1370 2893 2960 3567", "poses_and_their_eV_above_it_on_the_structures_mesh": [["C to 1 Cu; O to 1 Cu", -0.01], ["C to 2 Cu; O to 1 Cu", 0.0]], "structure_Å": "C1 0.00 0.00 1.86; H2 1.00 0.34 2.19; H3 -0.72 0.58 2.45; O4 -0.06 -1.41 2.19; H5 -1.00 -1.65 2.34; Cu(s) -1.12 0.31 0.09; Cu(s) 1.35 0.31 0.05; Cu(s) 0.12 -2.00 0.04"}, "run_times": ["a search for a fragment's poses with the learned potential PET-MAD (69 atoms): 144 s on 16 vCPUs (AMD EPYC).", "relaxations with a learned potential, and not DFT (69 atoms): 11 s on one shared H100.", "rev-vdW-DF2 relaxation of a slab, 6 runs (64 to 69 atoms): 33 to 260 s each on 16 vCPUs (AMD EPYC, Intel Xeon).", "rev-vdW-DF2 single point on a slab, with a search for lower electronic states, 4 runs (64 to 69 atoms): 61 to 565 s each on 16 vCPUs (AMD EPYC, Intel Xeon).", "r²SCAN+rVV10 single point on a slab, with a search for lower electronic states, 2 runs (64 to 69 atoms): 156 to 181 s each on 16 vCPUs (AMD EPYC).", "optB88-vdW single point on a slab, with a search for lower electronic states, 2 runs (64 to 69 atoms): 51 to 86 s each on 16 vCPUs (AMD EPYC, Intel Xeon).", "RPBE single point on a slab, with a search for lower electronic states, 2 runs (64 to 69 atoms): 42 to 50 s each on 16 vCPUs (AMD EPYC).", "rev-vdW-DF2 force constants of an adsorbate by finite differences in the DFT code (69 atoms): 398 s on 16 vCPUs (AMD EPYC)."]}